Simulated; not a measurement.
{"formula": "Ba2Pt3AuIn4", "space_group": "P-4m2", "property": "electric field gradients and quadrupole couplings", "method": {"name": "r²SCAN", "program": "dft", "known_error": "These runs use's own PAW data, which differ from the ground state's."}, "notes": ["The gradients are for atoms at rest. Vzz is the tensor's principal value of largest size. A coupling is the size of eQVzz/h, for the isotope's tabulated quadrupole moment Q (Stone, IAEA, INDC(NDS)-0833, 2021). A site's number counts its element's sites in the structure's order.", "Spin–orbit coupling is left out, which can move the gradients at and beside Pt, Au and In. In our tests it moved some heavy elements' by next to nothing, and Bi's in Bi₂Se₃ by over half."], "structure": {"cell": {"a": 4.902, "c": 10.421}, "sites": [["Ba", "2g", 0, 0.5, 0.2389], ["Pt", "1a", 0, 0, 0], ["Pt", "2g", 0, 0.5, 0.6203], ["Au", "1b", 0.5, 0.5, 0], ["In", "1c", 0.5, 0.5, 0.5], ["In", "1d", 0, 0, 0.5], ["In", "2g", 0, 0.5, 0.8778]], "relaxed_in": "r²SCAN", "starting_structure": "a calculated one from the Alexandria database"}, "values": {"sites": {"Ba": {"Vzz_1e21_V_per_m2": 1.04, "asymmetry": 0.22, "isotope": "137Ba", "quadrupole_coupling_size_MHz": 5.93, "highest_NQR_line_MHz": 2.99}, "Pt1": {"Vzz_1e21_V_per_m2": 18.1, "asymmetry": 0.0}, "Pt2": {"Vzz_1e21_V_per_m2": -5.89, "asymmetry": 0.12}, "Au": {"Vzz_1e21_V_per_m2": 23.5, "asymmetry": 0.0, "Vzz_axis": "along c", "isotope": "197Au", "quadrupole_coupling_size_MHz": 310, "highest_NQR_line_MHz": 155}, "In1": {"Vzz_1e21_V_per_m2": 6.51, "asymmetry": 0.0, "isotope": "115In", "quadrupole_coupling_size_MHz": 122, "highest_NQR_line_MHz": 20.3}, "In2": {"Vzz_1e21_V_per_m2": 6.74, "asymmetry": 0.0, "isotope": "115In", "quadrupole_coupling_size_MHz": 126, "highest_NQR_line_MHz": 21.0}, "In3": {"Vzz_1e21_V_per_m2": -6.58, "asymmetry": 0.79, "isotope": "115In", "quadrupole_coupling_size_MHz": 123, "highest_NQR_line_MHz": 19.4}}}, "ground_state": {"method": "r²SCAN", "program": "dft", "energy_above_hull_meV_per_atom": 23, "magnetic_order": "none"}, "notes_on_the_results": {"notes": ["By Löwdin's projections in the DFT code, Au's d orbitals hold 9.67 electrons, and dxy + dx²−y² − (dxz + dyz)/2 − dz² is −0.01, with z along the axis of Vzz. These counts move charge from anions to cations, so they compare only between sites with like neighbours, and to about 0.03 electron. A positive imbalance makes Vzz more positive, but uneven p orbitals, which aren't counted, often outweigh it.", "The gradient at Pt1 and Pt2 is what is left of large parts that cancel.", "The gradient at Au is less sure than the known error says. Those of linear gold(I) were 11 to 38% too small, and those of square-planar gold(III) up to 1.9 mm/s off, most of all where the measured one is near zero.", "At Ba, Pt1, Pt2, In1, In2 and In3, a coarser mesh of k-points may change the gradient by up to a quarter, or by 0.04 × 10²¹ V/m² where it is small.", "We haven't compared a gradient at Pt1 and Pt2 with measurement, so the known error doesn't cover it."]}, "run_times": {"this_property": ["r²SCAN single point with electric field gradients (10 atoms, 1,568 k-points): 3.8 min on 4 vCPUs (Intel Xeon).", "r²SCAN single point with electric field gradients on a coarser k-mesh as a check (10 atoms, 726 k-points): 36 s on 4 vCPUs (Intel Xeon).", "r²SCAN single point (10 atoms, 384 k-points): 82 s on 4 vCPUs (AMD EPYC).", "Together these used 23 vCPU-minutes."]}}